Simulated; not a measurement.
{"series": "P in place of Ni at the grain boundaries of NiSi2 (fluorite)", "what_changes": "the boundary", "about": "These values are gathered from the members' own records, and the series may have further members that aren't given here. A pair of members is compared in the methods that have both. The methods disagree on it if two put it in opposite orders, each by more than any stated margin, and it's otherwise too close to tell if one is within that margin. Signs are counted likewise. A percentage is null where the mean size is within the margin. Agreement between methods doesn't show that they're right.", "quantities": [{"quantity": "segregation energy, in eV: the guest's lowest form at the boundary less its lowest in the bulk, so negative where it's bound", "methods_and_checks": ["r²SCAN relaxations, from a learned potential's search, with the other methods as single points on those structures, scaled to their own lattices. They're at 0 K, with one guest in a small periodic cell. A guest is kept to its named sort of site, in the bulk too, though it may prefer another. In our tests on 6 cases in conducting compounds, twice the area moved the lowest segregation energy by 0.03 eV on average (3% of the mean size, and at most 0.05 eV), and the change in the work of separation by 0.02 eV on average (2% of the mean size, and at most 0.03 eV). Harder searches on other potentials found a form over 0.05 eV lower, in the bulk or at the boundary, in 1 of 20 random cases, and on the faces in 1 of 20. The wider cells were of NiAl, RuAl and TiN, the searches were in those, ZrN and TaN, and neither had a silicide or an antisite. Too few measurements could be compared to pass or fail our segregation energies in conducting compounds. Against the only one, a loosely measured free energy in NiAl, r²SCAN bound the guest too strongly, by 438% of the measured size."], "members": [{"member": "Σ3 (111)[1-10] symmetric tilt boundary", "r²SCAN": -1.87, "PBEsol": -1.78, "RPBE": -1.6}, {"member": "Σ11 (113)[1-10] symmetric tilt boundary", "r²SCAN": -1.52, "PBEsol": -1.19, "RPBE": -1.2}, {"member": "Σ5 (310)[001] symmetric tilt boundary", "r²SCAN": -1.75, "PBEsol": -1.58, "RPBE": -1.44}, {"member": "Σ5 (210)[001] symmetric tilt boundary", "note": "A form at the boundary that relaxed about 0.3 eV lower isn't counted, since in it the guest or a host's atom moved to the other element's site.", "r²SCAN": -1.65, "PBEsol": -1.39, "RPBE": -1.37}], "agreement": {"margin": 0.05, "all methods": {"on_each_member's_sign": {"agree": 4, "disagree": 0}, "on_each_pair's_order": {"agree": 6, "disagree": 0}}, "PBEsol against r²SCAN": {"on_each_member's_sign": {"agree": 4, "disagree": 0}, "on_each_pair's_order": {"agree": 6, "disagree": 0}, "mean_difference": 0.213, "mean_absolute_difference_as_percent_of_the_mean_size": 12.5, "mean_absolute_difference_in_changes_between_members_as_percent_of_their_mean_size": 70.4}, "RPBE against r²SCAN": {"on_each_member's_sign": {"agree": 4, "disagree": 0}, "on_each_pair's_order": {"agree": 6, "disagree": 0}, "mean_difference": 0.295, "mean_absolute_difference_as_percent_of_the_mean_size": 17.4, "mean_absolute_difference_in_changes_between_members_as_percent_of_their_mean_size": 15.7}}}]}